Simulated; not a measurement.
{"formula": "Ba4SnP", "space_group": "P4/mmm", "property": "electric field gradients and quadrupole couplings", "method": {"name": "r²SCAN", "program": "dft", "known_error": "In our tests on 74 crystals, none a known magnet or with a U, 83 quadrupole couplings lay typically 10% from the measured ones, but small ones can be far off, and in four salts with nearly degenerate d orbitals Fe's Mössbauer splittings were mostly 1.6 to 3 times too large."}, "notes": ["The gradients are for atoms at rest. Vzz is the tensor's principal value of largest size. A coupling is the size of eQVzz/h, for the isotope's tabulated quadrupole moment Q (Stone, IAEA, INDC(NDS)-0833, 2021).", "Spin–orbit coupling is left out, which can move the gradients at and beside Sn. In our tests it moved some heavy elements' by next to nothing, and Bi's in Bi₂Se₃ by over half.", "The gradients are those of the magnetic state, whose order, uneven filling of the orbitals or slight distortion can give a site a gradient or an asymmetry that the structure's symmetry forbids. Where it makes a site's atoms differ, the largest is given. An NQR line leaves out the hyperfine field of that order, which would split it."], "caution": "Some of these results are doubtful; see the notes after them.", "values": {"sites": {"Ba": {"Vzz_1e21_V_per_m2": -1.27, "asymmetry": 0.18, "Vzz_axis": "at right angles to c", "isotope": "137Ba", "quadrupole_coupling_size_MHz": 7.22, "highest_NQR_line_MHz": 3.63}, "Sn": {"Vzz_1e21_V_per_m2": -0.33, "asymmetry": 0.0}, "P": {"Vzz_1e21_V_per_m2": 0.17, "asymmetry": 0.0}}}, "structure": {"cell": {"a": 5.671, "c": 8.057}, "sites": [["Ba", "4i", 0, 0.5, 0.2682], ["Sn", "1a", 0, 0, 0], ["P", "1d", 0.5, 0.5, 0.5]], "relaxed_in": "r²SCAN", "starting_structure": "a guess, made by putting other elements into a known structure and scaling its cell"}, "ground_state": {"method": "r²SCAN", "program": "dft", "energy_above_hull_meV_per_atom": 32, "magnetic_order": "ferromagnetic", "kind_of_order_is_decided_in_this_method": false}, "notes_on_the_results": {"notes": ["At Sn and P, a coarser mesh of k-points may change the gradient by up to a quarter, or by 0.04 × 10²¹ V/m² where it is small.", "The remaining notes are on the crystal's structure and ground state.", "The magnetic order is undecided, since a rougher run with opposed spins, which are slight within the atomic spheres, ended near or below parallel spins and wasn't followed up. DFT often gives a metal weak moments that the real one lacks, so this one's may not be real."]}, "run_times": {"this_property": ["r²SCAN single point with electric field gradients, 2 runs (6 atoms, spin-polarised): 26 s (720 k-points) and 2.0 min (1,536 k-points) on 16 vCPUs."]}}